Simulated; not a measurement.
{"formula": "BaSi2O5", "space_group": "Pnma", "property": "barrier to an ion's migration", "of": {"ion": "Ba", "charge": 2, "mechanism": "vacancy", "path": "the easiest"}, "method": {"name": "r²SCAN in a supercell, on paths from nudged elastic bands in the learned potential PET-MAD", "program": "The DFT code, with UPET 0.3.1 and ASE 3.30 for the paths", "known_error": "For doubly charged ions in crystals without moments we have compared only four barriers with measurements, which plain r²SCAN missed by 0.1 to 0.3 eV, three of them too low."}, "notes": ["The barrier is the least energy, above the lowest form of one isolated vacancy, at which the hops that were found join into an endless path. The energy to make the vacancy, its binding to other defects, and zero-point motion are left out.", "The supercell has 64 atoms and repeats every 9.0 Å, with the crystal's lattice held. The vacancy is made by removing Ba²⁺, against a uniform background charge, so no polaron goes with it.", "The potential's own figures and the size corrections come from structures that the learned potential PET-MAD relaxed and DFT didn't. The potential was trained on r²SCAN, and has no notion of charge.", "Each energy has its own size correction, for the strain between the defect and its periodic copies, which the potential finds in a cell of 256 atoms. By a sum over point charges, the charge's interaction with its copies makes the barrier too high by about 2.9 eV divided by the static permittivity, which wasn't calculated.", "The search follows a limited number of forms and hops, and can miss a lower path.", "Fixed settings of the search for hops, unless a run says otherwise: BFGS relaxes the defect's forms to 0.015 eV/Å or for 150 steps, whichever comes first. Each hop is first relaxed halfway along, in up to 5 of the roomiest ways past the atoms in between. Only hops that may bear on a barrier, and a few more, get a band, by one of those ways. Another way gets one only if its middle lies below that band's top, so a lower way can be missed. A band starts with 5 to 9 images between its ends, and has springs of 1 eV/Å² and the improved tangent. FIRE moves it to 0.3 eV/Å or for 25 steps, and then, with its top image climbing and looser limits for the others, to 0.04 eV/Å or for 80 steps. A band that passes a resting place is split there. A top image that hasn't settled is then moved on its own, by BFGS. A hop is given up if its ends relax to other places, if over 0.12 eV/Å is left on its top image, or if an atom jumps over 2.2 Å between images. In a larger cell BFGS relaxes each form and saddle to 0.01 eV/Å or for 110 steps, with a saddle kept from moving along its band. Any band still running 120 minutes into the search is stopped, and so is any relaxation at 180 minutes.", "Fixed settings of DFT's correction of a hop: it takes up to 10 quasi-Newton steps, which start from the potential's force constants and move no atom over 0.2 Å. They end once the next is predicted to change the energy by under 0.02 eV, or 0.06 after the last that is allowed, and that change is added. A saddle whose first forces reach 0.15 eV/Å (rms) is also tested by a step off it, if any step is left.", "The remaining notes are on the crystal's structure and ground state.", "The gap in r²SCAN is typically 20 to 30% too narrow, by our tests."], "structure": {"cell": {"a": 13.56, "b": 7.699, "c": 4.632}, "sites": [["Ba", "4c", 0.0437, 0.25, 0.2155], ["Si", "8d", 0.1834, 0.5481, 0.6378], ["O", "4c", 0.3383, 0.25, 0.0446], ["O", "8d", 0.0865, 0.0374, 0.7618], ["O", "8d", 0.219, 0.0541, 0.3458]], "relaxed_in": "r²SCAN", "starting_structure": "a measured one from the Crystallography Open Database"}, "values": {"barrier_eV": 1.61, "path_crosses_the_crystal": "along c", "hops_calculated_in_DFT": [{"between": "two Ba sites", "length_Å": 4.63, "direction": "along c", "saddle_above_the_lowest_form_eV": 1.61}], "neighbours_of_the_moving_ion": {"at_the_limiting_saddle": "3 O at 2.47 to 2.78 Å, 2 more O at 3.03 Å and 4 Si at 3.41 to 3.61 Å", "nearest_other_atom_there": "O at 3.62 Å", "nearest_O_there_had_they_not_moved": "2.00 to 2.53 Å", "nearest_O_when_it_is_on_its_lattice_site": "9 at 2.73 to 3.07 Å"}, "size_correction_in_the_barrier_eV": 0.03, "by_the_learned_potential_alone": {"barrier_eV": 1.48, "energies_along_the_limiting_hop_without_size_correction_eV": [0.0, 0.18, 0.66, 1.0, 1.2, 1.36, 1.45, 1.2, 0.65, 0.19, 0.0], "limiting_hop_bows_by_Å": 0.6}}, "ground_state": {"method": "r²SCAN", "program": "dft", "energy_above_hull_meV_per_atom": 0, "magnetic_order": "none"}, "notes_on_the_results": {"notes": ["On the potential's vacancy and saddle, r²SCAN found forces of 0.55 eV/Å (rms). Relaxing them in r²SCAN moved atoms by up to 0.14 Å. That took 2 steps for the vacancy and 2 steps for the saddle.", "Of 3 candidate hops, the potential has a finished band for each. With no correction for the cell's size, it has the limiting hop's top at 1.45 eV. The lowest hops that this calculation left to the potential are one of 4.50 Å, with its top at 2.39 eV; one of 4.81 Å, at 2.39 eV.", "By the potential alone, on structures that it relaxed and with its size corrections, joining hops into one network in the bc plane takes 0.76 eV more than its own easiest path.", "No barrier is given for all three directions, since Ba's sites don't join up in all three directions by hops of up to 6.5 Å, the longest that the search follows in so small a supercell.", "In the supercell the potential has 1.45 eV for the saddle that limits its own easiest path, and on the same structures, with no atom moved, a second potential, PET-OMat, has 1.49 eV."]}, "run_times": {"this_property": ["The learned potential PET-MAD, relaxations and nudged elastic bands for a vacancy's hops, then single points of the smaller cell in PET-OMat (63 atoms, at least 3 paths, minima and saddles relaxed again with 255 atoms): 7.7 min on 16 vCPUs (AMD EPYC).", "The learned potential PET-MAD, finite-difference Hessian to precondition DFT's steps, 2 runs (63 atoms): 37 to 38 s each on 4 vCPUs (Intel Xeon).", "r²SCAN single point, 7 runs (63 atoms, 1 k-point, charged cell): 15 to 18 s each on 4 vCPUs (AMD EPYC), summing to 1.9 min.", "Together these used 2.3 vCPU-hours."]}}